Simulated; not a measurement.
{"formula": "SrAg5", "space_group": "P6/mmm", "property": "Raman spectrum", "method": {"name": "harmonic modes at Γ, from force constants by perturbation theory in r²SCAN", "program": "The DFT code, with our own scripts for the modes and their symmetries", "known_error": "In our tests on 8 metals, half of 23 measured Raman lines were met within 2.1%, but three were 13 to 15% off."}, "notes": ["The lines' areas aren't calculated.", "The k-points can move a metal's low modes far: in our tests a denser mesh raised one by half in one metal, and made a large imaginary one real in another."], "caution": "Some of these results are doubtful; see the notes after them.", "values": {"lines_allowed_by_symmetry": 1, "strongest_line_cm-1": 86, "strongest_line_percent_of_area": null, "strongest_line_efficiency_1e-9_per_cm_per_sr": null, "total_efficiency_1e-9_per_cm_per_sr": null, "lines": [{"frequency_cm-1": 86, "symmetry": "E2g", "kinetic_energy_and_motion": "Ag 100%"}], "optical_modes_by_where_symmetry_allows_them": {"Raman": "E2g", "infrared": "2A2u + 3E1u", "neither Raman nor infrared": "B1g + B1u + B2u + E2u"}}, "structure": {"cell": {"a": 5.705, "c": 4.603}, "sites": [["Sr", "1a", 0, 0, 0], ["Ag", "2c", "1/3", "2/3", 0], ["Ag", "3g", 0.5, 0, 0.5]], "relaxed_in": "r²SCAN", "starting_structure": "a measured one from the Crystallography Open Database"}, "ground_state": {"method": "r²SCAN", "program": "dft", "energy_above_hull_meV_per_atom": 0, "magnetic_order": "none"}, "notes_on_the_results": {"notes": ["In r²SCAN the crystal has no gap, so any laser would be in resonance.", "A separate calculation of its harmonic spectrum, by frozen waves, found no imaginary mode at its own wavevectors."]}, "run_times": {"this_property": ["r²SCAN DFPT Γ-point phonons with their ground state (6 atoms, 891 k-points): 7.2 min on 16 vCPUs (AMD EPYC)."]}}